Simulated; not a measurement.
{"formula": "Ca3Au4Ge2", "space_group": "C2/m", "property": "Mössbauer parameters", "of": {"nucleus": "197Au"}, "method": {"name": "r²SCAN", "program": "dft", "known_error": "Those of linear gold(I) were 11 to 38% too small, and those of square-planar gold(III) up to 1.9 mm/s off, most of all where the measured one is near zero."}, "notes": ["Spin–orbit coupling is left out, which can move the gradients at and beside Au. In our tests it moved some heavy elements' by next to nothing, and Bi's in Bi₂Se₃ by over half.", "The line was fitted to shifts from −1.47 to +2.45 mm/s, so one outside that range may be further off."], "structure": {"cell": {"a": 10.68, "b": 4.54, "c": 8.784, "beta": 112.94}, "sites": [["Ca", "2a", 0, 0, 0], ["Ca", "4i", 0.3562, 0, 0.3142], ["Au", "4i", 0.0917, 0, 0.4127], ["Au", "4i", 0.2822, 0, 0.9316], ["Ge", "4i", 0.3499, 0, 0.6812]], "relaxed_in": "r²SCAN", "starting_structure": "a calculated one from the Alexandria database"}, "values": {"sites": {"Au1": {"isomer_shift_mm_per_s": null, "quadrupole_splitting_mm_per_s": 2.47, "Vzz_1e21_V_per_m2": 21.4, "asymmetry": 0.75, "Vzz_axis": "towards a neighbouring Ge"}, "Au2": {"isomer_shift_mm_per_s": null, "quadrupole_splitting_mm_per_s": 4.48, "Vzz_1e21_V_per_m2": 41.1, "asymmetry": 0.4, "Vzz_axis": "at 87° to its shortest bond (to Ge)"}}}, "ground_state": {"method": "r²SCAN", "program": "dft", "energy_above_hull_meV_per_atom": 40, "magnetic_order": "none"}, "notes_on_the_results": {"notes": ["The parameters are for atoms at rest. Velocities are for the γ ray of 77.3 keV. The splitting has the sign of eQVzz, for the ground level's tabulated quadrupole moment Q of +547 mb (Stone, IAEA, INDC(NDS)-0833, 2021). A site's number counts its element's sites in the structure's order.", "At Au1 the isomer shift comes out as +3.89 mm/s.", "At Au2 the isomer shift comes out as +5.15 mm/s.", "By Löwdin's projections in the DFT code, Au1's d orbitals hold 9.61 electrons, and dxy + dx²−y² − (dxz + dyz)/2 − dz² is −0.03, with z along the axis of Vzz; Au2's d orbitals hold 9.67 electrons, and dxy + dx²−y² − (dxz + dyz)/2 − dz² is −0.04, with z along the axis of Vzz. These counts move charge from anions to cations, so they compare only between sites with like neighbours, and to about 0.03 electron. A positive imbalance makes Vzz more positive, but uneven p orbitals, which aren't counted, often outweigh it.", "The isomer shift is against a source in Pt, from the density at the nucleus by a straight line that is fitted to the measured shifts of 12 sites. It misses those by nearly a fifth of their range, so the shift isn't given as a value."]}, "run_times": {"this_property": ["r²SCAN single point with electric field gradients (9 atoms, 2,268 k-points): 2.0 min on 16 vCPUs (Intel Xeon).", "r²SCAN single point with electric field gradients on a coarser k-mesh as a check (9 atoms, 980 k-points): 80 s on 4 vCPUs (Intel Xeon).", "r²SCAN single point (9 atoms, 480 k-points): 17 s on 16 vCPUs (AMD EPYC).", "Together these used 41 vCPU-minutes."]}}